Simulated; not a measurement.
{"formula": "AlAs", "space_group": "F-43m", "property": "lattice thermal conductivity", "of": {"temperature_K": 600}, "method": {"name": "the phonons' Boltzmann equation with three-phonon, four-phonon and isotope scattering, and wave-like tunnelling between branches, on forces from r²SCAN", "program": "The DFT code, phono3py 4.13 and FourPhonon 1.3, with our own scripts for the force constants", "known_error": "In our test of r²SCAN near 300 K on 44 crystals that are bonded in three dimensions, it lay typically 13% above single crystals' measured values and 50% above polycrystals', and one in ten was off by a factor of 2."}, "notes": ["The conductivity is a mean over directions, for the perfect lattice as it is at 0 K, whether or not that survives to this temperature.", "The force constants were fitted to the forces in 76 randomly displaced supercells, with Born charges found by perturbation theory with r²SCAN.", "The strongest bonds set the cubic forces' share, which says little of a loosely held atom.", "The carriers' medians are weighted by the heat that each mode carries, and that of the free path needn't be the product of the other two. These medians follow whichever modes still carry the heat, so more scattering can raise them.", "Branches are counted from the lowest at each wavevector.", "The phonons' mesh has 9,261 wavevectors, and a listed mode's share of the heat is that of all its equivalent wavevectors together. The modes nearest Γ also stand for the longer waves that the mesh misses, so their shares, and those of the lowest frequencies, depend on the mesh. The four-phonon rates are sampled at random, so the lifetime and share of a mode that is scattered mostly that way can be far off.", "The grains' walls are taken to scatter every phonon.", "Wavevectors q are in the reciprocal axes of the conventional cell.", "The remaining notes are on the crystal's structure and ground state.", "The gap in r²SCAN is typically 20 to 30% too narrow, by our tests."], "values": {"conductivity_W_per_m_K": 41, "isotopically_pure_conductivity_W_per_m_K": 41, "conductivity_in_100_nm_grains_W_per_m_K": 17, "lattice_thermal_diffusivity_mm2_per_s": 23, "isochoric_heat_capacity_MJ_per_m3_K": 1.75, "heat_carriers": {"median_free_path_nm": 160, "median_speed_km_per_s": 3.2, "median_lifetime_ps": 43, "percent_of_heat_capacity_that_carries_half_the_heat": 2.6}, "frequency_below_which_heat_is_carried_cm-1": {"50%": 80, "90%": 126}, "percent_of_heat_by_frequency_cm-1": {"0 to 20": 4, "20 to 40": 13, "40 to 60": 16, "60 to 80": 17, "80 to 100": 17, "100 to 120": 21, "120 to 140": 7, "140 to 160": 2, "over 160": 4}, "percent_of_heat_by_branch": {"1": 29, "2": 39, "3": 31, "4": 0, "5": 0, "6": 1}, "modes_that_carry_the_most_heat": [{"branch": 3, "at": "q = (1/21, 1/21, 1/21)", "equivalent_wavevectors": 8, "frequency_cm-1": 31, "speed_km_per_s": 6.4, "lifetime_ps": 170, "percent_of_heat": 2.5}, {"branch": 3, "at": "q = (2/21, 0, 0)", "equivalent_wavevectors": 6, "frequency_cm-1": 31, "speed_km_per_s": 5.6, "lifetime_ps": 310, "percent_of_heat": 2.4}, {"branch": 3, "at": "q = (2/21, 2/21, 0)", "equivalent_wavevectors": 12, "frequency_cm-1": 48, "speed_km_per_s": 5.9, "lifetime_ps": 160, "percent_of_heat": 2.3}, {"branch": 1, "at": "q = (1/21, 1/21, 1/21)", "equivalent_wavevectors": 8, "frequency_cm-1": 15, "speed_km_per_s": 3.1, "lifetime_ps": 660, "percent_of_heat": 2.2}, {"branch": 2, "at": "q = (1/21, 1/21, 1/21)", "equivalent_wavevectors": 8, "frequency_cm-1": 15, "speed_km_per_s": 3.1, "lifetime_ps": 660, "percent_of_heat": 2.2}, {"branch": 3, "at": "q = (1/7, 1/21, 1/21)", "equivalent_wavevectors": 24, "frequency_cm-1": 55, "speed_km_per_s": 5.9, "lifetime_ps": 83, "percent_of_heat": 2.2}, {"branch": 3, "at": "q = (1/7, 1/7, 1/21)", "equivalent_wavevectors": 24, "frequency_cm-1": 74, "speed_km_per_s": 5.8, "lifetime_ps": 64, "percent_of_heat": 1.4}, {"branch": 2, "at": "q = (1/7, 1/21, 1/21)", "equivalent_wavevectors": 24, "frequency_cm-1": 33, "speed_km_per_s": 3.4, "lifetime_ps": 160, "percent_of_heat": 1.4}], "heat_capacity_weighted_anharmonic_linewidth_percent_of_frequency": 0.74, "cubic_forces_at_classical_thermal_displacements_percent_of_harmonic": 23, "four_phonon_percent_of_heat_carrying_phonons_scattering": 29, "tunnelling_percent_of_conductivity": 0}, "structure": {"cell": {"a": 5.678}, "sites": [["Al", "4a", 0, 0, 0], ["As", "4c", 0.25, 0.25, 0.25]], "relaxed_in": "r²SCAN", "starting_structure": "a measured one from the Crystallography Open Database"}, "measured": ["The measured thermal conductivity of the lattice is 98 W/(m K), at 300 K (quoted by Toher et al., arXiv:1407.7789, 2014).", "Defects scatter too, so a real sample's value tends to lie below a perfect crystal's."], "ground_state": {"method": "r²SCAN", "program": "dft", "energy_above_hull_meV_per_atom": 0, "magnetic_order": "none"}, "notes_on_the_results": {"notes": ["The conductivity would be 52% higher without four-phonon scattering, and unchanged in the relaxation-time approximation.", "Our own correction for the longest sound waves, which phono3py's mesh samples poorly, gives 6% of the conductivity.", "A separate calculation of its harmonic spectrum, by frozen waves, found no imaginary mode at its own wavevectors."]}, "run_times": {"this_property": ["Drawing of randomly displaced supercells: 1 s on 4 vCPUs (AMD EPYC).", "r²SCAN single point, 68 runs: from 5 s (16 atoms, 12 k-points) to 24 s (32 atoms, 9 k-points) on 4 vCPUs (AMD EPYC), summing to 13 min.", "r²SCAN single point, 12 runs: from 6 s (32 atoms, 12 k-points) to 14 s (30 atoms, 32 k-points) on 16 vCPUs, summing to 1.9 min.", "r²SCAN DFPT permittivity and Born charges with their ground state (2 atoms, 7×7×7 k-mesh, 8×8×8 k-mesh for the field's response in a reduced basis): 14 s on 4 vCPUs (Intel Xeon).", "phono3py and FourPhonon, phonon Boltzmann transport with three-phonon scattering and randomly sampled four-phonon processes, after a fit of force constants to given forces (2 atoms, 9,261 three-phonon q-points): 81 s on 16 vCPUs (Intel Xeon).", "Together these used 1.7 vCPU-hours."]}}